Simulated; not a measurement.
{"formula": "Ce5Si3", "space_group": "I4/mcm", "property": "a calculation that gave no result", "of": {"calculation": "the Boltzmann equation for a magnet"}, "method": {"name": "An attempt at harmonic phonons and their coupling to each spin's electrons by linear response in PBEsol, without spin–orbit coupling, and then at the Boltzmann equation", "program": "dft"}, "notes": ["The remaining notes are on the crystal's structure and ground state.", "r²SCAN leaves the 4f electron of trivalent Ce at the Fermi level, which can make an insulator a metal. A partly filled 4f shell has several states in r²SCAN, and a calculation can end in one that is up to 0.1 eV per atom above the lowest.", "r²SCAN can give a metal moments that are too large, or that the real one lacks, and can choose the wrong order."], "caution": "The crystal's structure or ground state is in some doubt; see the notes after the results.", "structure": {"cell": {"a": 7.852, "c": 12.971}, "sites": [["Ce", "4c", 0, 0, 0], ["Ce", "16l", 0.1822, 0.6822, 0.1528], ["Si", "4a", 0, 0, 0.25], ["Si", "8h", 0.3882, 0.8882, 0]], "relaxed_in": "r²SCAN", "starting_structure": "a calculated one from the Materials Project"}, "ground_state": {"method": "r²SCAN", "program": "dft", "energy_above_hull_meV_per_atom": 0, "magnetic_order": "ferromagnetic"}, "notes_on_the_results": {"notes": ["No value is given. PBEsol loses or turns 46% of its moments, so the response would be of another state than the ground state's. Either state may be the real one. PBEsol treats the f electrons of Ce as ordinary band electrons, which is wrong where they are nearly localised. The calculation needed more memory than a run is given here. The run wasn't on the structure given, but on the one to which it relaxes again in PBEsol.", "The remaining notes are on the crystal's structure and ground state.", "Learned potentials relaxed some other structures of this formula and put them higher, and DFT didn't calculate them, so one may still be lower."]}, "run_times": {"this_calculation": ["PBEsol single point (16 atoms, 3×3×3 k-mesh, spin-polarised): 19 s on 4 vCPUs (Intel Xeon).", "PBEsol single point (16 atoms, 245 k-points, spin-polarised): 17 s on 16 vCPUs (Intel Xeon).", "PBEsol relaxation (16 atoms, 5×5×5 k-mesh, spin-polarised, 6 steps): 33 s on 16 vCPUs (Intel Xeon).", "PBEsol DFPT electron–phonon coupling with its ground state and Boltzmann resistivity, out of memory (16 atoms, 243 k-points, 9-point q-mesh, spin-polarised): 16 h on 60 vCPUs (Intel Xeon).", "Together these used 961 vCPU-hours."]}}